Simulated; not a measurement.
{"title": "SiH₃CH₃(g) → SiH₃* + CH₃*, at two neighbouring atoms of a step's edge (bare Si and bare Si) on otherwise H-covered Si(001)-2×1 with unrebonded SB steps", "sort": "dissociative adsorption", "process": "epitaxy on Si from the vapour, or its doping, pretreatment or contamination", "equation": "SiH₃CH₃(g) → SiH₃* + CH₃*", "surface": "H-covered Si(001)-2×1 with unrebonded SB steps: a strip of the top layer, three dimers long, that repeats every eight surface spacings. The steps cross its dimer rows, and each atom of their edges keeps a dangling bond. Each dangling bond bears H, except at the reacting site. The site is two neighbouring atoms of a step's edge (Si and Si), which are bare. What it costs to uncover a site isn't counted. In the equation, * marks a group on the surface.", "molecules": ["methylsilane"], "series": [{"series": "dissociative adsorption, as the face changes (reaction: SiH₃CH₃(g) → SiH₃* + CH₃*; crystal: Si; cover of the other sites: H)", "what_changes": "the face", "here": "(001)-2×1 with unrebonded SB steps, at two neighbouring atoms of a step's edge (bare Si and bare Si)"}, {"series": "dissociative adsorption, as the reaction changes (crystal: Si; face: (001)-2×1 with unrebonded SB steps; cover of the other sites: H; at two neighbouring atoms of a step's edge (bare Si and bare Si))", "what_changes": "the reaction", "here": "SiH₃CH₃(g) → SiH₃* + CH₃*"}], "method": {"slab": "The slab has 7 atomic layers, and was built at the bulk's r²SCAN+rVV10 lattice constants. Its lowest two layers are held, as is the underside's ending of H. The top's reconstruction and cover were chosen, and weren't tested against others. For this record DFT relaxed all but the 128 held atoms of the slab's 302 (Si₂₀₄H₉₈), in a periodic cell of 15.37 by 30.75 Å at 90° (4.73 nm²) that is 25 Å high.", "dft": "Plane-wave PAW DFT in our DFT code, with a cutoff of 510 eV (around which the plane waves fade out), the single k-point (0.25, 0.25), Gaussian smearing of 0.02 eV and a dipole correction. Each gas is one molecule in a box, at the same cutoff. Structures were converged on r²SCAN+rVV10's own forces, to 0.03 eV/Å unless a doubt says otherwise, by our optimiser, in which a learned potential only chooses the next point. Each energy is then a single point with a search for lower electronic states, magnetic ones included. The values in HSE06-D3(BJ), rev-vdW-DF2 and RPBE are such single points on r²SCAN+rVV10's structures, and not those methods' own minima or saddles. RPBE has no dispersion term, so can put a state that dispersion binds, as it does a large adsorbed molecule, far too high.", "search": "Paths were searched with the potential PET-MAD (PET-MAD-S 1.6, learned from r²SCAN without spin), with D3(BJ) added. From 2 choices of reacting atoms it relaxed 102 poses with the bonds half made, tried to climb from 8 of them to saddles, and drove the bonds from 10 other starts, and found 11 paths, repeats included. DFT puts this surface lowest with parallel spins on its two bare atoms, but the potential knows no spin and searched on the closed shell's structure, so a radical's route could have been missed. One of the lowest paths was then tried in DFT. Each saddle has a negative curvature in DFT, and was followed down on both sides. A lower path, or another reaction altogether, may exist. Any barrier between the gas and the path's start wasn't searched for in DFT.", "zero_point_terms": "They are harmonic, from the vibrations of 17 atoms at and around the reacting bonds, with all the others held. Each is for r²SCAN+rVV10's own states, and needn't suit a method whose value is between others."}, "known_errors": ["This sort of step missed our check against measurements. Against 3 measured activation energies of hydrides' and HCl's sticking on Si(001) and Ge(001), with zero-point terms added and the lowest of our mechanisms for each, r²SCAN+rVV10 was off by 0.33 eV on average (98% of their mean size), and too low in each. On the same structures the error was 0.26 eV (77%) in HSE06-D3(BJ), 0.21 eV (62%) in rev-vdW-DF2, 0.19 eV (57%) in RPBE. An apparent activation energy of sticking is only a rough measure of the saddle's energy from the gas.", "In 94 random steps of this kind, a second search with two to four times the tries found a path more than 0.1 eV lower, or one with no barrier, in 6, where barriers averaged 1.0 eV. Six slower ones hadn't ended, and neither search can find a mechanism that wasn't among its routes.", "On our structures, mostly of non-metals, VASP's single points repeated 133 of r²SCAN+rVV10's barriers to 0.008 eV on average (1% of their mean size), and 159 reaction energies to 0.012 eV (1%). A finer k-mesh moved such values by under 0.01 eV on average (under 1%), and by 0.17 eV at most.", "Energies are electronic ones, extrapolated to no smearing, with no zero-point, thermal or entropy terms and no spin–orbit coupling. They hold for this slab and coverage, and the slab's size wasn't varied for this case."], "doubts": ["Some of these results are doubtful; see the notes after them."], "reacting_bonds": {"site_and_mechanism": "SiH₃ goes to a surface Si atom and CH₃ to the other", "bonds_to_form": ["Si303–Si27", "C304–Si28"], "bonds_to_break": ["Si303–C304"]}, "outcome": "One saddle was found on the path.", "values": [{"quantity": "barrier", "definition": "The energy of the saddle less that of the path's start.", "eV": {"r²SCAN+rVV10": 1.18, "HSE06-D3(BJ)": 1.04, "rev-vdW-DF2": 0.97, "RPBE": 1.5}, "agreement": "The slab's 3 methods with dispersion span 0.21 eV, or 18% of r²SCAN+rVV10's value.", "zero_point_term_to_add_eV": {"r²SCAN+rVV10": -0.03}}, {"quantity": "saddle's energy from the gas", "definition": "The energy of the saddle less that of the reactants apart. It's negative where the saddle lies below the gas's level.", "eV": {"r²SCAN+rVV10": 0.91, "HSE06-D3(BJ)": 0.63, "rev-vdW-DF2": 0.68, "RPBE": 1.73}, "agreement": "The slab's 3 methods with dispersion agree on the sign, and span 0.28 eV, or 31% of r²SCAN+rVV10's value. RPBE, without dispersion, has the same sign as r²SCAN+rVV10.", "zero_point_term_to_add_eV": {"r²SCAN+rVV10": -0.01}}, {"quantity": "reverse barrier", "definition": "The energy of the saddle less that of the path's end.", "eV": {"r²SCAN+rVV10": 3.14, "HSE06-D3(BJ)": 3.07, "rev-vdW-DF2": 2.93, "RPBE": 3.15}, "agreement": "The slab's 3 methods with dispersion span 0.21 eV, or 7% of r²SCAN+rVV10's value.", "zero_point_term_to_add_eV": {"r²SCAN+rVV10": -0.05}}, {"quantity": "largest rise", "definition": "Each method's own largest rise from one state to a later one, between the reactants and the products, among the states that it calculated. In r²SCAN+rVV10 it's from the path's start to the saddle.", "eV": {"r²SCAN+rVV10": 1.18, "HSE06-D3(BJ)": 1.04, "rev-vdW-DF2": 0.97, "RPBE": 1.73}, "agreement": "The slab's 3 methods with dispersion span 0.21 eV, or 18% of r²SCAN+rVV10's value.", "zero_point_term_to_add_eV": {"r²SCAN+rVV10": -0.03}}, {"quantity": "adsorption energy", "definition": "The energy of the path's start less that of the reactants apart. It's negative where the gas binds, before it reacts. Only places near the reacting sites were searched.", "eV": {"r²SCAN+rVV10": -0.27, "HSE06-D3(BJ)": -0.41, "rev-vdW-DF2": -0.28, "RPBE": 0.22}, "agreement": "The slab's 3 methods with dispersion agree on the sign, and span 0.14 eV, or 52% of r²SCAN+rVV10's value. RPBE, without dispersion, has the opposite sign to r²SCAN+rVV10.", "zero_point_term_to_add_eV": {"r²SCAN+rVV10": 0.02}}, {"quantity": "reaction energy", "definition": "The energy of the path's end less that of the reactants apart. It's negative where the step releases energy. The product is the minimum in which this path ends, and may not be the lowest.", "eV": {"r²SCAN+rVV10": -2.23, "HSE06-D3(BJ)": -2.44, "rev-vdW-DF2": -2.25, "RPBE": -1.42}, "agreement": "The slab's 3 methods with dispersion agree on the sign, and span 0.21 eV, or 9% of r²SCAN+rVV10's value. RPBE, without dispersion, has the same sign as r²SCAN+rVV10.", "zero_point_term_to_add_eV": {"r²SCAN+rVV10": 0.04}}], "rate_constants": {"about": "log₁₀ of rates in s⁻¹ over one saddle at one site, by harmonic transition-state theory. Each takes its method's energies, and r²SCAN+rVV10's quantum vibrations of the atoms that the zero-point terms cover, with those under 50 cm⁻¹ raised to that. The spread is that of the methods with dispersion. It isn't the whole error, since tunnelling, other paths, anharmonic motion and the other atoms' entropy are left out. None is given where a barrier is too low for the theory, or from a molecule that the method binds by under 3kT. They haven't been checked against measurements, and aren't rates of growth or etching.", "tables": [{"of": "From the gas over the saddle. It's for a free site and an ideal gas at 1 Torr, and holds while adsorbed molecules mostly desorb again. None is given where they would mostly fill the site.", "rates": [{"celsius": 400, "log10_per_second": {"r²SCAN+rVV10": -5.6, "HSE06-D3(BJ)": -3.5, "rev-vdW-DF2": -3.9, "RPBE": -11.7}, "spread_in_decades": 2.1}, {"celsius": 600, "log10_per_second": {"r²SCAN+rVV10": -3.9, "HSE06-D3(BJ)": -2.2, "rev-vdW-DF2": -2.6, "RPBE": -8.6}, "spread_in_decades": 1.7}, {"celsius": 800, "log10_per_second": {"r²SCAN+rVV10": -2.8, "HSE06-D3(BJ)": -1.4, "rev-vdW-DF2": -1.7, "RPBE": -6.6}, "spread_in_decades": 1.4}, {"celsius": 1000, "log10_per_second": {"r²SCAN+rVV10": -2.0, "HSE06-D3(BJ)": -0.8, "rev-vdW-DF2": -1.0, "RPBE": -5.2}, "spread_in_decades": 1.2}]}, {"of": "From the path's start over the saddle. The molecule can desorb instead, so this doesn't rank gases by how readily they react.", "rates": [{"celsius": 400, "log10_per_second": {"r²SCAN+rVV10": 2.4, "HSE06-D3(BJ)": 3.5, "rev-vdW-DF2": 4.0, "RPBE": null}, "spread_in_decades": 1.6}, {"celsius": 600, "log10_per_second": {"r²SCAN+rVV10": 4.4, "HSE06-D3(BJ)": 5.2, "rev-vdW-DF2": 5.6, "RPBE": null}, "spread_in_decades": 1.2}, {"celsius": 800, "log10_per_second": {"r²SCAN+rVV10": null, "HSE06-D3(BJ)": 6.3, "rev-vdW-DF2": null, "RPBE": null}}, {"celsius": 1000, "log10_per_second": {"r²SCAN+rVV10": null, "HSE06-D3(BJ)": 7.1, "rev-vdW-DF2": null, "RPBE": null}}]}, {"of": "Backwards from the path's end over the saddle.", "rates": [{"celsius": 400, "log10_per_second": {"r²SCAN+rVV10": -10.6, "HSE06-D3(BJ)": -10.0, "rev-vdW-DF2": -9.0, "RPBE": -10.6}, "spread_in_decades": 1.6}, {"celsius": 600, "log10_per_second": {"r²SCAN+rVV10": -5.2, "HSE06-D3(BJ)": -4.8, "rev-vdW-DF2": -4.0, "RPBE": -5.3}, "spread_in_decades": 1.2}, {"celsius": 800, "log10_per_second": {"r²SCAN+rVV10": -1.9, "HSE06-D3(BJ)": -1.5, "rev-vdW-DF2": -0.9, "RPBE": -1.9}, "spread_in_decades": 1.0}, {"celsius": 1000, "log10_per_second": {"r²SCAN+rVV10": 0.4, "HSE06-D3(BJ)": 0.7, "rev-vdW-DF2": 1.3, "RPBE": 0.4}, "spread_in_decades": 0.9}]}]}, "notes": ["rev-vdW-DF2's values are less sure, since the program warned of the path's start (changed order)."], "states": {"about": "All of these are r²SCAN+rVV10's, unless a key names another method. An atom's number is its place in the cell, and a bonded neighbour is any atom within about 1.3 times the sum of the covalent radii, which at a saddle can be a mere contact. Energies count from the surface before the step, with any arriving gas far away. An imaginary wavenumber is from DFT's curvature along a direction that the optimiser's model gave, so its size is a lower limit. Stiff vibrations are the harmonic ones above 1300 cm⁻¹, of the atoms around the reacting bonds alone. Bader's charges are left out where their basins were doubtful, and on a slab with covalent bonds between like atoms, where their signs can mislead. Löwdin's are on another scale, and are too positive by the electrons that their orbitals miss, as their mean shows. Atoms' moments are Hirshfeld's. A slab's gap and edges are those of the whole thin slab at its k-points, surface states and underside included, so they aren't the material's own. Those points omit Γ, so they can overstate even the slab's gap, and serve only to compare states. Where a molecule has no bound empty level, its LUMO is a state of its box. The dipole is the whole cell's, and is positive where its positive end is on top.", "in_order": [{"state": "the surface before the step", "is": "a minimum", "stiff_vibrations_per_cm": [2158, 2165], "bonded_neighbours_Å": {"Si27": "Si59 2.32, Si3 2.34, Si58 2.35", "Si28": "Si59 2.32, Si4 2.34, Si60 2.35"}, "loewdin_charges_e": {"Si27": 0.01, "Si28": 0.01, "mean of all atoms": 0.04}, "moments_muB": {"cell": -2.0, "Si27": -0.59, "Si28": -0.59}, "gap_eV": {"r²SCAN+rVV10": 1.11, "HSE06-D3(BJ)": 1.45}, "band_edges_from_the_vacuum_eV": {"r²SCAN+rVV10": {"highest_filled": -5.06, "lowest_empty": -3.95}, "HSE06-D3(BJ)": {"highest_filled": -5.25, "lowest_empty": -3.8}}, "dipole_e_Å": 0.43}, {"state": "the arriving gas", "is": "a molecule of SiCH₆", "lengths_Å": {"Si303–C304": 1.87}, "stiff_vibrations_per_cm": [1457, 1458, 2216, 2217, 2221, 3039, 3117, 3118], "bonded_neighbours_Å": {"Si303": "H310 1.48, H309 1.48, H308 1.48, C304 1.87", "C304": "H306 1.09, H307 1.09, H305 1.09, Si303 1.87"}, "loewdin_charges_e": {"Si303": 0.74, "C304": -0.77, "mean of all atoms": 0.04}, "homo_lumo_gap_eV": {"r²SCAN+rVV10": 8.06, "HSE06-D3(BJ)": 8.33}}, {"state": "the path's start", "is": "a minimum", "energy_eV": -0.27, "lengths_Å": {"Si303–Si27": 4.22, "C304–Si28": 3.87, "Si303–C304": 1.87}, "bonded_neighbours_Å": {"Si27": "Si59 2.33, Si3 2.34, Si58 2.35", "Si28": "Si59 2.32, Si4 2.34, Si60 2.34", "Si303": "H310 1.49, H308 1.49, H309 1.49, C304 1.87", "C304": "H305 1.09, H306 1.09, H307 1.09, Si303 1.87"}, "loewdin_charges_e": {"Si27": 0.01, "Si28": 0.01, "Si303": 0.71, "C304": -0.76, "mean of all atoms": 0.04}, "moments_muB": {"cell": -2.0, "Si27": -0.58, "Si28": -0.55}, "gap_eV": {"r²SCAN+rVV10": 1.07, "HSE06-D3(BJ)": 1.41}, "dipole_e_Å": 0.49}, {"state": "the saddle", "is": "a saddle", "energy_eV": 0.91, "lengths_Å": {"Si303–Si27": 3.11, "C304–Si28": 2.26, "Si303–C304": 2.03}, "angles_deg": {"C304–Si303–Si27": 131, "Si303–C304–Si28": 83}, "imaginary_wavenumber_per_cm": 298, "bonded_neighbours_Å": {"Si27": "Si59 2.37, Si58 2.38, Si3 2.39", "Si28": "C304 2.26, Si4 2.35, Si60 2.36, Si59 2.37", "Si303": "H309 1.47, H308 1.48, H310 1.48, C304 2.03", "C304": "H305 1.09, H306 1.09, H307 1.11, Si303 2.03, Si28 2.26"}, "loewdin_charges_e": {"Si27": -0.24, "Si28": 0.3, "Si303": 0.71, "C304": -0.76, "mean of all atoms": 0.04}, "gap_eV": {"r²SCAN+rVV10": 1.18, "HSE06-D3(BJ)": 1.59}, "dipole_e_Å": 0.65}, {"state": "the path's end", "is": "a minimum", "energy_eV": -2.23, "lengths_Å": {"Si303–Si27": 2.35, "C304–Si28": 1.89, "Si303–C304": 4.52}, "bonded_neighbours_Å": {"Si27": "Si303 2.35, Si59 2.36, Si3 2.36, Si58 2.37", "Si28": "C304 1.89, Si4 2.35, Si59 2.35, Si60 2.37", "Si303": "H310 1.48, H309 1.49, H308 1.49, Si27 2.35", "C304": "H305 1.09, H307 1.09, H306 1.09, Si28 1.89"}, "loewdin_charges_e": {"Si27": -0.02, "Si28": 0.35, "Si303": 0.4, "C304": -0.71, "mean of all atoms": 0.04}, "gap_eV": {"r²SCAN+rVV10": 1.98, "HSE06-D3(BJ)": 2.43}, "dipole_e_Å": 0.48}]}, "structures": {"about": "Positions in Å of the reacting groups and the atoms that hold them, with the vacuum along +z. The slab is periodic in its plane, so two bonded atoms may be printed a cell apart. The minima and saddles are r²SCAN+rVV10's.", "the path's start": "Si3 8.41 15.38 15.01; Si4 10.81 15.38 15.00; Si27 7.75 13.52 13.74; Si28 11.47 13.54 13.72; Si58 5.76 13.48 12.50; Si59 9.61 13.37 12.34; Si60 13.46 13.48 12.49; Si303 10.08 11.68 16.74; C304 11.90 11.77 17.13; H305 12.43 10.88 16.77; H306 12.37 12.64 16.67; H307 12.06 11.83 18.21; H308 9.40 12.94 17.15; H309 9.83 11.51 15.28; H310 9.44 10.55 17.45", "the saddle": "Si3 8.34 15.35 14.94; Si4 10.75 15.49 14.97; Si27 7.69 13.25 14.01; Si28 11.48 13.66 13.69; Si58 5.84 13.50 12.54; Si59 9.48 13.35 12.45; Si60 13.48 13.50 12.45; Si303 10.09 11.87 15.43; C304 12.09 12.15 15.24; H305 12.66 11.51 14.57; H306 12.69 13.00 15.59; H307 12.05 11.56 16.18; H308 9.70 13.20 15.93; H309 9.79 11.17 14.17; H310 9.93 10.91 16.55", "the path's end": "Si3 8.41 15.47 14.97; Si4 10.81 15.47 14.97; Si27 7.73 13.53 13.82; Si28 11.49 13.51 13.84; Si58 5.77 13.51 12.49; Si59 9.62 13.33 12.42; Si60 13.44 13.51 12.50; Si303 7.15 12.13 15.61; C304 11.65 12.17 15.16; H305 12.23 11.32 14.79; H306 12.18 12.58 16.02; H307 10.68 11.80 15.49; H308 6.43 13.04 16.54; H309 8.30 11.53 16.34; H310 6.20 11.06 15.22"}, "notes_on_the_results": {"doubts": ["The total spin changes between the path's start and the saddle. The crossing between the spin states wasn't calculated, and may lie higher or slow the step."]}, "run_times": ["relaxations with the learned potential PET-MAD and D3(BJ) (302 atoms): 51 s on 8 vCPUs (AMD EPYC).", "r²SCAN+rVV10 relaxation in our DFT code, with the learned potential PET-MAD choosing the steps, 2 runs (302 atoms): 612 to 679 s each on 16 vCPUs (AMD EPYC).", "a run of our DFT code that needed more memory, 19 runs (302 to 310 atoms): 159 to 1,363 s each on 16 vCPUs (AMD EPYC, Intel Xeon).", "r²SCAN+rVV10 single point in our DFT code, with a search for lower electronic states, 9 runs (302 to 310 atoms): 289 to 970 s each on 32 vCPUs (AMD EPYC, Intel Xeon).", "r²SCAN+rVV10 single point in our DFT code, with a search for lower electronic states (302 atoms): 1,069 s on 16 vCPUs (AMD EPYC).", "search for the step's paths with the learned potential PET-MAD and D3(BJ) (310 atoms): 7,770 s on 16 vCPUs (AMD EPYC).", "r²SCAN+rVV10 relaxation in our DFT code, with the learned potential PET-MAD choosing the steps, 5 runs (302 to 310 atoms): 384 to 737 s each on 32 vCPUs (AMD EPYC, Intel Xeon).", "r²SCAN+rVV10 relaxation of a molecule in our DFT code, with the learned potential PET-MAD choosing the steps (8 atoms): 19 s on 8 vCPUs (AMD EPYC).", "r²SCAN+rVV10 single point of a molecule in our DFT code, with a search for lower electronic states (8 atoms): 18 s on 8 vCPUs (AMD EPYC).", "r²SCAN+rVV10 search for saddles and their ends in our DFT code, with the learned potential PET-MAD choosing the steps (310 atoms): 3,387 s on 32 vCPUs (AMD EPYC).", "rev-vdW-DF2 single point of a molecule in our DFT code, with a search for lower electronic states (8 atoms): 14 s on 8 vCPUs (AMD EPYC).", "RPBE single point of a molecule in our DFT code, with a search for lower electronic states (8 atoms): 9 s on 8 vCPUs (AMD EPYC).", "HSE06-D3(BJ) single point of a molecule in our DFT code, with a search for lower electronic states (8 atoms): 14 s on 8 vCPUs (AMD EPYC).", "rev-vdW-DF2 single point in our DFT code, with a search for lower electronic states (302 atoms): 524 s on 32 vCPUs (AMD EPYC).", "RPBE single point in our DFT code, with a search for lower electronic states (302 atoms): 738 s on 16 vCPUs (AMD EPYC).", "HSE06-D3(BJ) single point in our DFT code, with a search for lower electronic states (302 atoms): 44 s on one H200.", "rev-vdW-DF2 single points on 3 structures in our DFT code, with a search for lower electronic states (310 atoms): 1,183 s on 32 vCPUs (Intel Xeon).", "RPBE single points on 3 structures in our DFT code, with a search for lower electronic states (310 atoms): 1,440 s on 16 vCPUs (AMD EPYC).", "HSE06-D3(BJ) single points on 3 structures in our DFT code, with a search for lower electronic states (310 atoms): 147 s on one H200.", "r²SCAN+rVV10 force constants by finite differences in our DFT code, 2 runs (310 atoms): 3,514 to 4,104 s each on 16 vCPUs (AMD EPYC).", "r²SCAN+rVV10 force constants by finite differences in our DFT code (8 atoms): 98 s on 8 vCPUs (AMD EPYC).", "r²SCAN+rVV10 force constants by finite differences in our DFT code, 2 runs (302 to 310 atoms): 2,759 to 5,073 s each on 32 vCPUs (AMD EPYC)."]}